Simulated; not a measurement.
{"formula": "FrIO3", "space_group": "R3m", "property": "refractive index and optical absorption", "method": {"name": "r²SCAN by independent particles, moved to HSE06's gap, without excitons, local fields, phonons or spin–orbit coupling", "program": "dft", "known_error": "In our tests on 54 crystals with direct gaps over 1.2 eV, it missed the refractive index measured below the gap by 3% on average, while Abbe numbers were about a quarter too high, and absorption near the edge was often only half the measured."}, "notes": ["Local fields, which are strong in a molecule or a molecular ion, would lower the index most along its bonds, and can halve the birefringence. If p, d or f levels of I form a band edge, spin–orbit coupling mixes them, which can shrink the spread between polarisations.", "Coordinates of k are in the reciprocal axes of the conventional cell.", "The remaining notes are on the crystal's structure and ground state.", "Nearly all the compounds of Fr from which the hull is built are copies of like elements' compounds, so a missing competing phase is likelier than usual.", "The gap in r²SCAN is typically 20 to 30% too narrow, by our tests.", "With spin–orbit coupling a gap in r²SCAN is usually too narrow, so it needn't be nearer the real one than the gap without."], "caution": "Some of these results are doubtful; see the notes after them.", "structure": {"cell": {"a": 6.752, "c": 8.242}, "sites": [["Fr", "3a", 0, 0, 0], ["I", "3a", 0, 0, 0.4815], ["O", "9b", 0.1376, 0.8624, 0.3804]], "relaxed_in": "r²SCAN", "starting_structure": "a guess, made by putting other elements into another crystal's structure, with its cell estimated from like compounds, by learned potentials and a fit to DFT's volumes"}, "values": {"refractive_index_at_long_wavelengths": 1.85, "electronic_permittivity": 3.42, "refractive_index_at_589_nm": 1.89, "refractive_index_at_589_nm_by_polarisation": {"across c": 1.95, "along c": 1.77}, "birefringence_at_long_wavelengths": 0.158, "birefringence_at_589_nm": 0.177, "abbe_number": 29, "onset_of_direct_absorption_at_1_per_μm_eV": 4.44, "onset_above_band_gap_eV": 0.01, "onset_of_direct_absorption_at_10_per_μm_eV": 4.97, "direct_absorption_at_589_nm_per_μm": 0, "efficiency_of_an_ideal_solar_cell_0.5_μm_thick_by_direct_absorption_percent": 0.0}, "ground_state": {"method": "r²SCAN", "program": "dft", "energy_above_hull_meV_per_atom": 0, "magnetic_order": "none"}, "notes_on_the_results": {"notes": ["Every transition is moved up by 0.82 eV, which makes the least direct gap 4.43 eV, as in HSE06. That is also its band gap.", "The transition across r²SCAN's least direct gap, at the zone-boundary point k = (0, 1, 0.5), is allowed: its Kane energy 2|p|²/m is 3.13 eV, as a mean over polarisations (4.7 across c and 0.00 along c). That is summed over the 2 transitions within about 0.03 eV of the lowest.", "Some polarisation reaches 1 per μm at 4.43 eV, and at 4.77 eV all of them do, a spread of 0.34 eV. By axis, it is first reached at 4.43 eV across c and 4.77 eV along c.", "Up to 11 eV, the mean ε₂, smoothed by 0.1 eV, has peaks of 3.0 at 6.2 eV, 2.7 at 8.6 eV and 2.7 at 9.3 eV.", "Spin–orbit coupling, which is left out, narrows the least direct gap by 0.24 eV, and may move the onsets by as much.", "The onsets share the error of HSE06's gap. In our tests on crystals other than halides to which it gave 4 to 6 eV, HSE06 missed 14 measured band gaps by 0.4 eV on average, nearly always too narrow, and 28 edges of absorption by as much, either way."]}, "run_times": {"this_property": ["HSE06 single point with band energies (5 atoms, 54 k-points, bands at 1 k-point): 9 s on 16 vCPUs (Intel Xeon).", "r²SCAN single point with independent-particle optics, 2 runs (5 atoms, 175 k-points): 16 s (1 k-point for the optics, 12 empty bands) and 2.1 min (22 empty bands, k·p interpolation between the k-points) on 4 vCPUs (Intel Xeon).", "Together these used 12 vCPU-minutes."]}}